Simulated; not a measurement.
{"material": "amorphous Ge₅S₇₁Se₂₄", "nominal_atomic_percent": {"Ge": 5.0, "S": 71.0, "Se": 24.0}, "how_its_cells_were_made": "A learned potential (a NEP) cooled 6 melts of about 100 atoms (starting temperature 1200 K) at 0.7 K/ps, under 0.3 GPa, and another, PET-MAD, annealed them. VASP, in r²SCAN+rVV10 without spin, then relaxed each glass's atoms and volume at 0 K. The melts were cooled under a load, which was chosen to bring six trial glasses near their measured densities. So fast a quench leaves more disorder than a real glass has, and the composition may really crystallise or unmix.", "cell": "Number 6 of 6. One cell's values scatter about the glass's.", "atoms_in_the_cell": {"Ge": 5, "S": 71, "Se": 24}, "structure": {"method": "A learned potential's quench, last relaxed in r²SCAN+rVV10 by our DFT code.", "cubic_cell_side_angstrom": 14.119, "positions_angstrom": {"Ge": [[2.94, 0.15, 7.39], [5.45, 10.84, 1.22], [0.72, 13.71, 4.93], [0.44, 4.76, 4.29], [2.6, 6.79, 4.69]], "S": [[8.46, 10.51, 5.25], [12.78, 3.96, 5.43], [2.12, 8.71, 12.29], [7.97, 6.9, 13.31], [5.39, 8.36, 9.07], [3.31, 8.06, 6.39], [13.32, 2.11, 11.96], [12.93, 11.28, 13.24], [1.82, 1.31, 5.84], [5.1, 0.68, 7.0], [13.68, 10.36, 3.6], [12.89, 0.56, 4.39], [8.94, 14.0, 6.17], [4.54, 2.97, 11.3], [10.12, 9.96, 4.13], [6.42, 13.95, 12.53], [0.47, 0.95, 13.11], [11.16, 8.53, 5.13], [8.35, 5.4, 4.58], [4.18, 5.93, 12.75], [7.64, 3.9, 9.33], [2.55, 12.09, 6.91], [4.84, 10.36, 11.66], [10.54, 8.89, 9.21], [8.0, 1.06, 12.71], [7.29, 9.1, 8.44], [13.01, 14.1, 9.23], [7.75, 7.85, 6.91], [0.29, 4.25, 2.11], [10.4, 2.64, 7.84], [10.46, 5.95, 2.12], [12.42, 9.56, 6.47], [3.59, 10.96, 10.3], [5.36, 0.04, 0.27], [4.22, 12.48, 0.19], [11.61, 13.06, 4.42], [9.25, 0.02, 1.67], [11.05, 2.82, 0.99], [4.67, 0.24, 3.61], [1.2, 2.38, 2.03], [0.4, 7.0, 4.32], [6.14, 1.59, 4.04], [1.65, 9.87, 10.81], [7.15, 8.93, 5.22], [7.74, 12.08, 10.27], [10.47, 1.63, 2.48], [6.0, 0.38, 8.79], [12.07, 5.27, 10.22], [8.94, 6.79, 3.14], [11.98, 11.33, 0.93], [6.95, 2.44, 2.37], [9.18, 2.57, 9.52], [5.59, 8.36, 11.02], [5.38, 7.67, 2.09], [1.7, 12.82, 3.1], [10.76, 13.06, 6.29], [2.56, 6.55, 9.38], [13.25, 4.51, 8.78], [0.52, 12.19, 6.54], [7.65, 11.33, 1.13], [12.72, 9.66, 1.93], [12.31, 8.54, 8.23], [5.2, 8.75, 0.37], [4.39, 3.59, 9.34], [1.83, 7.55, 7.78], [8.22, 10.51, 13.45], [5.53, 4.4, 12.38], [2.81, 5.24, 14.09], [4.93, 10.78, 3.41], [13.59, 5.89, 13.18], [1.57, 10.8, 3.42]], "Se": [[8.41, 5.96, 9.64], [11.92, 0.65, 11.07], [9.23, 8.6, 13.97], [5.87, 4.37, 2.17], [9.61, 4.48, 0.63], [2.32, 4.33, 9.1], [1.13, 4.44, 12.89], [9.28, 2.08, 6.04], [13.22, 6.9, 11.28], [2.35, 0.74, 9.63], [6.53, 12.3, 8.51], [2.69, 4.45, 5.07], [10.84, 10.55, 10.63], [9.89, 12.44, 9.66], [6.08, 12.57, 3.92], [1.88, 9.92, 0.21], [13.91, 0.96, 1.09], [0.74, 13.19, 10.0], [12.5, 5.57, 6.88], [9.68, 14.0, 13.69], [0.94, 11.85, 13.57], [6.16, 5.23, 4.33], [3.15, 7.64, 2.57], [9.26, 5.86, 11.82]]}}, "density": {"method": "The volume that VASP's r²SCAN+rVV10 gave after the learned potential's quench.", "known_error": "It was about 4% under the measured density in 32 chalcogenide glasses and films.", "g_per_cm3": 2.68}, "thermal_conductivity": {"method": "Calculated by the harmonic theory of Allen and Feldman, in r²SCAN+rVV10 without spin, by our plane-wave PAW DFT code. That relaxed the cell's atoms again at its volume, to 0.003 eV/Å, and found its force constants by perturbation theory, at 300 eV and Γ. They were interpolated to 4×4×4 wavevectors, with the long-ranged forces of the Born charges. A mode's diffusivity sums its couplings to the others by the heat flux, and we gave that sum's delta function a Gaussian's standard deviation of 0.55 meV, which is four spacings of the lower half of the modes. The modes have Bose–Einstein statistics, and the structure is frozen at every temperature. Anharmonicity, the long free paths of sound waves, any electrons' heat and a film's interfaces are left out.", "known_error": "It usually reads low, and it failed its check on changes. For about 35 chalcogenide glasses and films at room temperature, it gave a median of about 0.75 of the measured value, and 0.6 to 1.15 for eight in ten. Most bulk selenides read about 0.7, as did Ge₂Sb₂Te₅, the best-measured film, while one laboratory's films and two Te-rich glasses mostly read high. It followed the changes among bulk Ge–Ga–Se glasses, but among like tellurides it did worse than assuming none. Other temperatures are unchecked, and many such glasses soften or crystallise below 600 K.", "at_300_k_w_per_m_k": 0.145, "along_x_y_and_z_at_300_k_w_per_m_k": [0.129, 0.136, 0.169], "by_temperature_w_per_m_k": {"100 K": 0.132, "150 K": 0.139, "200 K": 0.142, "250 K": 0.144, "300 K": 0.145, "400 K": 0.146, "500 K": 0.146, "600 K": 0.146}}, "dielectric_response": {"method": "Perturbation theory in r²SCAN+rVV10 by our DFT code, on one shifted k-point, with the ions' part from the harmonic modes at Γ. One soft mode can dominate that part in a cell.", "known_error": "These weren't checked against measurements, and defect levels in a quenched cell's gap can inflate them. In 99 chalcogenide cells the electronic constant was a median 6% above that of a method in VASP, and the static one 9%.", "electronic_dielectric_constant": 5.11, "static_dielectric_constant": 5.62, "mean_born_charges_e": {"Ge": 2.39, "S": -0.2, "Se": 0.11}}, "run_times": ["r²SCAN+rVV10 relaxation, perturbation theory with a field and Allen–Feldman sums in our DFT code (100 atoms): 549 s on 16 vCPUs (AMD EPYC)."]}